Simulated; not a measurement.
{"formula": "Sb2TeS2", "space_group": "R-3m", "property": "Seebeck coefficient against doping and temperature", "of": {"carriers": "holes"}, "method": {"name": "Boltzmann equation at a constant relaxation time, on r²SCAN's bands with spin–orbit coupling and without rVV10", "program": "The DFT code and BoltzTraP2 26.3.1", "known_error": "In our tests on 18 doped crystals with gaps under 1 eV in r²SCAN, it missed 76 measured coefficients by 24 μV/K in the median, and nine in ten by under 100. Our checks add no k-points between the lines that a note describes, so a value can occasionally be off by several times what they show, above all where many bands cross near an edge, as in a supercell."}, "notes": ["Each mass is that of one parabolic band with as many holes and the same conductivity or Seebeck coefficient. Those are of the holes alone, and count the undoped crystal's own among them.", "The values without an axis are for grains of all orientations side by side.", "While one sign of carrier conducts, the coefficient depends on how the relaxation time changes with energy, and not on its length. The second set of values has scattering in proportion to the density of states, which in doped crystals missed measurements by more, nearly always falling short, and sometimes had the wrong sign.", "Doping only moves the Fermi level in the static crystal's bands, which is crude at 10²¹ per cm³. Phonon drag and polarons are left out, and whether the crystal can be so doped or so heated isn't calculated.", "The remaining notes are on the crystal's structure and ground state.", "Without spin–orbit coupling, a narrow gap in r²SCAN+rVV10 of a compound of Sb, Te, Hg or Tl can be too wide as well as too narrow.", "With spin–orbit coupling a gap in r²SCAN+rVV10 is usually too narrow, so it needn't be nearer the real one than the gap without."], "caution": "Some of these results are doubtful; see the notes after them.", "structure": {"cell": {"a": 4.026, "c": 28.829}, "sites": [["Sb", "6c", 0, 0, 0.4063], ["Te", "3a", 0, 0, 0], ["S", "6c", 0, 0, 0.2137]], "relaxed_in": "r²SCAN+rVV10", "starting_structure": "a calculated one from the Alexandria database"}, "values": {"net_doping_per_cm3": [1e+18, 1e+19, 1e+20, 1e+21], "seebeck_coefficient_microvolt_per_K": {"300 K": [595, 398, 216, 88], "600 K": [703, 516, 322, 150], "900 K": [-1, 500, 378, 193]}, "seebeck_coefficient_with_scattering_by_density_of_states_microvolt_per_K": {"300 K": [510, 313, 131, 28], "600 K": [584, 425, 233, 83], "900 K": [-325, 277, 299, 131]}, "seebeck_coefficient_by_axis_microvolt_per_K": {"a": {"300 K": [600, 404, 222, 94], "600 K": [706, 524, 330, 156], "900 K": [-90, 484, 385, 199]}, "c": {"300 K": [586, 389, 206, 76], "600 K": [696, 501, 307, 136], "900 K": [334, 535, 365, 182]}}, "conductivity_over_relaxation_time_1e18_per_ohm_m_s": {"300 K": [0.053, 0.53, 5.1, 38], "600 K": [0.04, 0.4, 3.9, 33], "900 K": [0.16, 0.35, 3.2, 29]}, "conductivity_over_relaxation_time_by_axis_1e18_per_ohm_m_s": {"a": {"300 K": [0.049, 0.49, 4.7, 38], "600 K": [0.039, 0.39, 3.8, 33], "900 K": [0.19, 0.36, 3.2, 30]}, "c": {"300 K": [0.062, 0.61, 5.7, 38], "600 K": [0.042, 0.42, 4.0, 31], "900 K": [0.1, 0.33, 3.1, 27]}}, "undoped_seebeck_coefficient_microvolt_per_K": {"600 K": -258, "900 K": -154}, "undoped_seebeck_coefficient_with_scattering_by_density_of_states_microvolt_per_K": {"600 K": -580, "900 K": -383}, "undoped_seebeck_coefficient_by_axis_microvolt_per_K": {"a": {"600 K": -375, "900 K": -232}, "c": {"600 K": 272, "900 K": 199}}, "undoped_conductivity_over_relaxation_time_1e18_per_ohm_m_s": {"600 K": 0.0067, "900 K": 0.17}, "undoped_conductivity_over_relaxation_time_by_axis_1e18_per_ohm_m_s": {"a": {"600 K": 0.0083, "900 K": 0.21}, "c": {"600 K": 0.0036, "900 K": 0.092}}, "undoped_carriers_of_each_sign_per_cm3": {"600 K": 5.4e+16, "900 K": 1.8e+18}, "fermi_level_below_the_valence_band_top_eV": {"300 K": [-0.11, -0.05, 0.02, 0.12], "600 K": [-0.29, -0.17, -0.05, 0.1], "900 K": [-0.44, -0.32, -0.14, 0.06]}, "conductivity_mass_in_electron_masses": {"300 K": [0.53, 0.53, 0.56, 0.75], "600 K": [0.71, 0.71, 0.73, 0.86], "900 K": [0.87, 0.87, 0.88, 0.98]}, "seebeck_mass_in_electron_masses": {"300 K": [2.2, 2.2, 2.4, 3.1], "600 K": [2.8, 2.8, 2.8, 3.0], "900 K": [null, 2.9, 2.9, 3.0]}, "highest_power_factor_over_relaxation_time_1e10_W_per_m_K2_s": {"300 K": 31, "600 K": 73, "900 K": 110}, "doping_at_that_power_factor_per_cm3": {"300 K": 6e+20, "600 K": 9e+20, "900 K": 1e+21}, "seebeck_coefficient_at_that_power_factor_microvolt_per_K": {"300 K": 115, "600 K": 155, "900 K": 193}, "gap_of_these_bands_eV": 0.82}, "ground_state": {"method": "r²SCAN+rVV10", "program": "dft", "energy_above_hull_meV_per_atom": 109, "magnetic_order": "none"}, "notes_on_the_results": {"notes": ["The undoped crystal's own electrons and holes change the coefficient by 10 μV/K or more up to 10¹⁸ per cm³ at 600 K and up to 10¹⁹ at 900 K, and the second set's often at heavier doping and lower temperature too. Those values, of which some even have their sign reversed, hang on the gap, and on giving electrons and holes the same relaxation time. r²SCAN usually makes a gap too narrow. HSE06 gives these bands a gap of 1.08 eV.", "The bands have a gap of 0.82 eV, against a gap of 0.91 eV without spin–orbit coupling.", "Within 0.3 eV of their top, the valence bands have maxima at a point near k = (0.26, 0, 0.95) (6 valleys) and at a point near k = (0.18, 0.41, 1.02) (6 valleys, 0.27 eV lower). Here k is in the reciprocal axes of the conventional cell. Valleys with a barrier of under 15 meV between them count as one. Where two bands cross, the interpolation can make the crossing look like a valley.", "The sums count the calculated bands' states within 1.2 eV of the band edges, with BoltzTraP2's limit on the Fermi function's argument (fd._FD_XMAX) set to 60. For the second set, our script finds the mean squared velocity at each energy in bins of 0.005 meV, on up to eight randomly shifted k-meshes.", "BoltzTraP2 interpolated the bands from 2,523 k-points that symmetry leaves distinct, and misses further points near the edges by about 1 meV. The crystal's lattice planes lie up to 9.6 Å apart, so each k-point near a band edge was put on a line of 16 across the zone, at right angles to those planes. As a check, the sums were repeated with lines of half as many, and with a Fourier series that is smoother from one line to the next, each time with other random shifts. That changes the given tables of Seebeck coefficients and conductivities by 1% or less, with a coefficient's size taken as at least 86 μV/K and at most 500. A Seebeck mass is also null where the coefficient is under 10 μV/K in size.", "The undoped values hang on the gap, and the coefficient above all on the assumption that electrons and holes have the same relaxation time. At 600 K they hold only for a perfect crystal, since a real one's defects can outnumber so few carriers. At 300 K so few carriers cross the gap that they aren't given.", "The highest power factor is sought among the dopings of 10¹⁷ to 10²¹ per cm³ that give the coefficient the carriers' own sign, and leave the Fermi level within 0.5 eV of the gap. At 900 K it is still rising at one of those limits.", "The remaining notes are on the crystal's structure and ground state.", "Another structure of this formula, one built by analogy with a form of Sb₂TeSe₂, in space group R3m, lies 65 meV per atom below the crystal."]}, "run_times": {"this_property": ["r²SCAN single point, 2 runs (5 atoms): 5 s (100 k-points) and 7 s (392 k-points) on 4 vCPUs (AMD EPYC).", "r²SCAN single point with band energies, 4 runs (5 atoms, 100 k-points): from 5 s (bands at 11 k-points) to 8 s (bands at 30 k-points) on 4 vCPUs (AMD EPYC), summing to 29 s.", "r²SCAN+SOC single point with band energies, 3 runs (5 atoms, 100 k-points): from 12 s (bands at 48 k-points) to 20 s (bands at 208 k-points) on 16 vCPUs (Intel Xeon), summing to 48 s.", "r²SCAN+SOC single point with band energies (5 atoms, 100 k-points, bands at 20 k-points): 15 s on 4 vCPUs (Intel Xeon).", "r²SCAN+SOC single point with band energies, 9 runs (5 atoms, 100 k-points): from 42 s to 2.0 min (both of those: bands at 230 k-points) on 4 vCPUs (Intel Xeon), summing to 11 min.", "BoltzTraP2, band interpolation and Boltzmann transport (5 atoms, 7 bands, 2,523 irreducible k-points): 2.8 min on 16 vCPUs (AMD EPYC).", "BoltzTraP2, band interpolation and Boltzmann transport, 2 runs (5 atoms, 7 bands): 68 s (1,343 irreducible k-points) and 81 s (2,523 irreducible k-points) on 4 vCPUs (AMD EPYC).", "BoltzTraP2, band interpolation and search for valleys (5 atoms, 7 bands, 458 irreducible k-points): 27 s on 4 vCPUs (AMD EPYC).", "Together these used 2.0 vCPU-hours."]}}